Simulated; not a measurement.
{"kind": "the pinning of a ferroelectric domain wall by a point defect", "material": "HfO₂", "phase": "the polar orthorhombic phase (Pca2₁), with its long axis a, its polar and spacer layers of oxygen stacked along b, and its polar axis c. Its non-polar parent is taken as the cubic fluorite", "condition": "on its own relaxed lattice", "wall": "180° wall on (100), with the tetragonal pattern kept and the polar layers in register", "domains": "B is A under the operation (−a,b,−c) about a cation's site of the cubic fluorite. The tetragonal pattern is the oxygen columns' alternating shift along a.", "route": "As the wall moves, each oxygen stays within its own tetrahedron of cations.", "defect": "Gd in place of Hf, with a charge of −1", "site": "at (0.5, 0, 0.5) of the non-polar parent's cell", "method": "Plane-wave PAW DFT at 0 K, with no applied field and no zero-point energy, in our DFT code, whose builds are named with the runs below. The main method is r²SCAN+rVV10, on whose forces the structures were relaxed. The periodic cell has 192 sites and two walls, and is 42 Å long. Its vectors are held at the clean cell's, midway through a step. The defect repeats every 7.1 Å along the wall, one to 51 Å², and every energy is for that area. A uniform background balances its charge, with no correction. Its images make a charged sheet, whose field can attract a wall that is more polarisable than a domain. One wall was put at 6 places, 2.6 Å apart. At each, the defect began on its own site, wherever the switching had carried that, and its diffusion wasn't searched. Deep in a domain the defect lies 11.8 Å or more from either wall. Each time DFT relaxed it, the learned potential PET-MAD then relaxed 11 shaken copies, and DFT tried the lowest other forms that it found, and those from the wall's other places, if any. PET-MAD also relaxed up to 10 starts each time with one nearby oxygen moved by about 1 Å. DFT tried up to three low forms from those, and any like forms from the other places, short of a hop, which lowered none of the structures. A wall's stated distance leaves out any slide or lean of under a fifth of a step. At its lowest place, the host's moves and any empty site count from a clean cell whose wall lies only about there, which can shift them by 0.1 Å or more. A climbing elastic band joins each place to the next. It began on the clean wall's path, and on another too where PET-MAD found a lower one from other orders of the moving rows. The values in r²SCAN, PBEsol, LDA and HSE06 are single points on the main method's structures, stretched to each one's own lattice, which tend to agree better than separate relaxations would. Our DFT code's energies are on a shifted 2×2×1 k-mesh, at a cutoff of 540 eV (510 in HSE06). Its search for lower electronic states was on for each of those points, which were closed shells, without spin. Gd's 4f shell is held in the core, as in a 3+ ion.", "numerical_checks": "For 55 cases in AlN, GaN and ZnO, a cell of 1.5 or 2 times the area, with longer columns, changed 54 bindings by 0.012 eV on average (7% of their mean size, and 0.15 eV at most, though some under 0.04 eV rose by half or more), and one by 0.22 eV, or 46% (GaN's N vacancy with a charge of +3, which took another form in the wider cell). But the barrier through the defect, less the clean wall's, fell in 46 of the 47 that have one, on average by about 100% of its mean size, and in nine enough to change its sign. For three defects in PbTiO₃, at 2.25 times the area, those two changes were 27% and 87%. For six at HfO₂'s Pbca wall, at twice the area, they were 7% and 104%, and for a charged vacancy the second changed sign. At another of HfO₂'s (010) walls three bindings fell by 8 to 38%, most for a charged vacancy that had held the wall partway through a step. So barriers, and such bindings, hold only for the cell that is named. Other walls of fluorites, and the niobates, hadn't been compared so. In 16 cases VASP's bindings on the same structures differed by 4% on average. Three times as many shaken copies changed none of 15 defects in AlN, HfO₂ and PbTiO₃ by over 1 meV, but shakes can miss a lower form altogether. Only fluorites can have had such starts, and the method says if they did. ", "series": ["The 180° wall on (100), with the tetragonal pattern kept and the polar layers in register, moving so that each oxygen stays within its own tetrahedron of cations, in HfO₂, on its own relaxed lattice, with a defect at (0.5, 0, 0.5) of the non-polar parent's cell, in a supercell of 192 sites, changing the defect", "The 180° wall on (100), with the tetragonal pattern kept and the polar layers in register, moving so that each oxygen stays within its own tetrahedron of cations, with Gd in place of a cation, with a charge of −1, at (0.5, 0, 0.5) of the non-polar parent's cell, in a supercell of 192 sites, changing the crystal"], "lab_check": "No measured wall energy, barrier or binding energy was found for HfO₂ or ZrO₂, so these values are unchecked. Of the first twelve 180° walls calculated in Hf₀.₅Zr₀.₅O₂, the main method's lowest is the one that is locally Pbca, which is the one that has been imaged (PMC8814215). That is a weak test, since earlier calculations agree. A preprint's line scans find more La at two of HfO₂'s walls than in the domains (arXiv:2603.15041), and our mark, set beforehand, was that La paired with a vacancy binds by over 0.05 eV at more than half of the walls. It does so at four of the six that were calculated, one of them by only 0.07 eV, and the other two give no binding, since the vacancy hops. That too is weak, as it tests only a sign, and our rule for telling a hop was settled after those runs.", "doubts": ["A free wall's step shifts one domain by 0.7 Å against the other. The fixed cell hinders that, which favours places midway through a step.", "Some of these results are doubtful; see the notes after them."], "frame": "The wall lies in the xy plane, with the domain A above it and B below, and a step moves it upwards, so that B grows. From the non-polar parent, A's cations are shifted against its anions towards +x, and B's towards −x, and at a 90° wall both towards +z as well. A row is a line of atoms along x.", "meanings": "The binding energy is how far the lowest of the wall's places lies below the defect deep in the domain that it prefers. It's about zero or negative for a defect that repels the wall. The highest climb is the largest rise from any place to a later one as the wall passes, where steps beyond those calculated are taken to have the clean barrier.", "binding_energy_eV": {"r²SCAN+rVV10": 0.041, "r²SCAN": 0.048, "PBEsol": 0.043, "LDA": 0.038, "HSE06": 0.049}, "energy_deep_in_B_less_that_deep_in_A_eV": {"r²SCAN+rVV10": -0.001, "r²SCAN": -0.002, "PBEsol": 0.0, "LDA": 0.001, "HSE06": -0.005}, "clean_wall's_barrier_eV": {"r²SCAN+rVV10": 0.308, "r²SCAN": 0.321, "PBEsol": 0.321, "LDA": 0.316, "HSE06": 0.337}, "barrier_of_the_step_through_the_defect_upwards_and_downwards_eV": {"r²SCAN+rVV10": [0.182, 0.18], "r²SCAN": [0.169, 0.166], "PBEsol": [0.195, 0.193], "LDA": [0.208, 0.207], "HSE06": [0.158, 0.155]}, "highest_climb_to_pass_the_defect_upwards_and_downwards_eV": {"r²SCAN+rVV10": [0.37, 0.373], "r²SCAN": [0.377, 0.381], "PBEsol": [0.371, 0.374], "LDA": [0.369, 0.372], "HSE06": [0.389, 0.392]}, "agreement": "The methods agree on the sign of the defect's binding energy to the wall, and span 22% of the largest value. The methods agree on the sign of the barrier of the step through the defect, as the mean of its two directions, less the clean wall's, and span 40% of the largest value. The methods agree on the sign of the highest climb to pass the defect, in the harder direction, less the clean wall's barrier, and span 17% of the largest value.", "as_the_wall_passes": {"states": ["defect deep in A", "wall 6.6 Å below the defect", "top of band 1", "wall 3.9 Å below the defect", "top of band 2", "wall 1.3 Å below the defect", "top of band 3", "wall 1.3 Å above the defect", "top of band 4", "wall 3.9 Å above the defect", "top of band 5", "wall 6.5 Å above the defect", "defect deep in B"], "energies_eV": {"r²SCAN+rVV10": [0.0, 0.021, 0.313, -0.039, 0.331, 0.076, 0.258, 0.079, 0.331, -0.042, 0.313, 0.024, -0.001], "r²SCAN": [0.0, 0.02, 0.322, -0.047, 0.33, 0.069, 0.239, 0.072, 0.33, -0.051, 0.322, 0.023, -0.002], "PBEsol": [0.0, 0.018, 0.323, -0.041, 0.331, 0.06, 0.255, 0.062, 0.33, -0.044, 0.323, 0.021, 0.0], "LDA": [0.0, 0.019, 0.321, -0.036, 0.334, 0.06, 0.268, 0.061, 0.334, -0.038, 0.322, 0.021, 0.001], "HSE06": [0.0, 0.018, 0.334, -0.05, 0.338, 0.057, 0.216, 0.061, 0.338, -0.054, 0.333, 0.02, -0.005]}}, "in_r²SCAN+rVV10": {"clean_wall_energy_mJ_per_m2": 276, "single_domain": {"lattice_Å": {"a": 5.231, "b": 5.018, "c": 5.043}, "change_of_polarisation_as_the_wall_passes_by_Berry_phases_µC_per_cm2": 108.0}, "deep_in_A": {"Gd in place of Hf": {"distances_to_the_nearest_counter_ions_Å": [2.16, 2.24, 2.29, 2.31, 2.32, 2.36, 2.36, 3.14], "Bader_charge": 2.2}, "furthest_move_of_a_host_atom": "O, by 0.21 Å"}, "deep_in_B": {"Gd in place of Hf": {"distances_to_the_nearest_counter_ions_Å": [2.16, 2.24, 2.3, 2.31, 2.31, 2.36, 2.36, 3.14], "Bader_charge": 2.2}, "furthest_move_of_a_host_atom": "O, by 0.21 Å"}, "at_the_lowest_of_the_wall's_places": {"Gd in place of Hf": {"distances_to_the_nearest_counter_ions_Å": [2.17, 2.24, 2.28, 2.3, 2.31, 2.36, 2.4, 3.13], "Bader_charge": 2.2}, "furthest_move_of_a_host_atom": "O, by 0.20 Å"}}, "from_the_last_filled_level_to_the_first_empty_one_on_the_k-mesh_deep_in_A_deep_in_B_and_at_the_lowest_place_eV": {"about": "The charged sheet bends the bands across this cell, which can narrow these by 1 eV or more, and in a squat cell its images can widen them. So they're neither the crystal's gap nor a lone defect's level.", "r²SCAN+rVV10": [4.32, 4.31, 4.12], "HSE06": [5.41, 5.4, 5.21], "with_the_walls_and_no_defect": {"r²SCAN+rVV10": 4.85, "HSE06": 6.02}}, "structure_in_r²SCAN+rVV10": {"about": "The atoms within 3.9 Å of the defect at the lowest of the wall's places, in Å from it.", "atoms": ["Gd 0.000 0.000 0.000", "O -0.800 1.791 -0.929", "O 1.314 -1.088 -1.459", "O 1.945 1.000 0.646", "O -0.942 1.104 1.791", "O -1.313 -1.493 1.177", "O -1.315 -1.067 -1.643", "O 1.324 -1.471 1.355", "O 1.744 1.617 -2.036", "Hf -2.511 -0.084 2.312", "O -3.245 0.929 0.557", "Hf -2.510 -2.367 -0.308", "Hf 2.589 -0.061 2.314", "Hf 2.505 -2.388 -0.312", "O -0.683 -3.319 -0.850", "Hf 0.000 -2.373 -2.615", "Hf 0.005 -2.379 2.662", "Hf -2.538 2.630 -0.312", "Hf 2.533 2.650 -0.308", "O -0.715 0.973 -3.491", "Hf -0.032 2.695 -2.587", "Hf -0.020 2.634 2.650", "O 1.374 1.246 3.302", "Hf 2.486 -0.031 -2.938", "Hf -2.534 -0.038 -2.949"]}, "notes_on_the_results": {"doubts": ["The clean barrier in this cell is 12% below that of the same wall in its narrowest cell, for equal areas."]}, "run_times": ["r²SCAN+rVV10 relaxation of the unit cell in our DFT code, with starts or steps proposed by the learned potential PET-MAD, and its Berry phases (12 atoms): 73 s on 8 vCPUs (AMD EPYC).", "r²SCAN+rVV10 relaxations and elastic bands of a clean wall in our DFT code, with starts or steps proposed by the learned potential PET-MAD (96 atoms): 3,454 s on 8 vCPUs (AMD EPYC).", "r²SCAN+rVV10 single points in our DFT code, with a search for lower electronic states (96 atoms): 697 s on 8 vCPUs (AMD EPYC).", "r²SCAN+rVV10 relaxations and elastic bands of the clean wall in the defect's cell, in our DFT code, with starts or steps proposed by the learned potential PET-MAD (192 atoms): 2,606 s on 32 vCPUs (AMD EPYC).", "r²SCAN+rVV10 relaxations of the defect with the wall at one place, in our DFT code, with starts or steps proposed by the learned potential PET-MAD, 8 runs (192 atoms): 267 to 755 s each on 16 vCPUs (AMD EPYC, Intel Xeon).", "r²SCAN+rVV10 relaxations in our DFT code, where the defect's forms at the wall's places differed, from each other's: 12 s on 16 vCPUs (Intel Xeon).", "a search by the learned potential PET-MAD for forms of the defect with one anion moved far, and r²SCAN+rVV10 relaxations in our DFT code of any low ones, 8 runs: 83 to 162 s each on 16 vCPUs (AMD EPYC, Intel Xeon).", "r²SCAN+rVV10 elastic bands of one step of the wall, in our DFT code, with starts or steps proposed by the learned potential PET-MAD, 5 runs (192 atoms): 1,787 to 4,027 s each on 16 vCPUs (AMD EPYC, Intel Xeon).", "r²SCAN+rVV10 single points in our DFT code, with a search for lower electronic states, 2 runs (192 atoms): 1,169 to 4,833 s each on 16 vCPUs (AMD EPYC, Intel Xeon).", "r²SCAN relaxation of the unit cell in our DFT code, with starts or steps proposed by the learned potential PET-MAD, and its Berry phases (12 atoms): 61 s on 8 vCPUs (AMD EPYC).", "r²SCAN single points in our DFT code, with a search for lower electronic states, 2 runs (192 atoms): 1,146 to 5,283 s each on 16 vCPUs (AMD EPYC, Intel Xeon).", "PBEsol relaxation of the unit cell in our DFT code, with starts or steps proposed by the learned potential PET-MAD, and its Berry phases (12 atoms): 63 s on 8 vCPUs (AMD EPYC).", "PBEsol single points in our DFT code, with a search for lower electronic states, 2 runs (192 atoms): 296 to 2,364 s each on 16 vCPUs (AMD EPYC).", "LDA relaxation of the unit cell in our DFT code, with starts or steps proposed by the learned potential PET-MAD, and its Berry phases (12 atoms): 55 s on 8 vCPUs (AMD EPYC).", "LDA single points in our DFT code, with a search for lower electronic states, 2 runs (192 atoms): 282 to 3,595 s each on 16 vCPUs (AMD EPYC, Intel Xeon).", "HSE06 relaxation of the unit cell in our DFT code, with starts or steps proposed by the learned potential PET-MAD (12 atoms): 63 s on 8 vCPUs (AMD EPYC).", "HSE06 single points in our DFT code, with a search for lower electronic states (192 atoms): 195 s on one H100.", "HSE06 single points in our DFT code, with a search for lower electronic states (192 atoms): 11,667 s on 32 vCPUs (AMD EPYC)."]}